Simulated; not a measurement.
{"formula": "Zn4Al5", "space_group": "I4/mmm", "property": "relaxed structure and formation energy", "method": {"name": "r²SCAN", "program": "dft", "known_error": "On alloys and other crystals with few anions or none in our tests, it missed measured formation enthalpies by 0.05 eV per atom and volumes by 1.5% on average. Its competing phases and elements may have used any of our builds. Put on one zero, their energies agreed within 0.13 meV per atom in nine of ten, but about one magnetic run in fifty ended in another state."}, "notes": ["A learned potential took the relaxation's first steps, and DFT finished it. No distortion of lower symmetry was looked for, except any that an order of spins or orbitals brings, so the crystal may be unstable against one.", "The hull is built from a list of measured and predicted phases of these elements, in the same method. Most of those were relaxed by a learned potential and then loosely by DFT, which in a few left the potential's cell as it was.", "The states at the Fermi level are averaged over about 0.1 eV.", "A label such as Al1 counts that element's sites, in the structure's order.", "The formation energy is relative to hcp Zn and fcc Al.", "Our list of phases has no other structure of this formula, so none was compared."], "values": {"formation_energy_eV_per_atom": 0.039, "energy_above_hull_meV_per_atom": 39, "cohesive_energy_eV_per_atom": 2.61, "band_gap_eV": 0.0, "states_at_fermi_level_per_eV_per_atom": 0.35, "unenhanced_sommerfeld_coefficient_mJ_per_K2_per_mol_of_atoms": 0.82, "density_g_per_cm3": 4.75, "volume_Å3_per_atom": 15.38, "magnetic_order": "none", "dimensions_of_bonding": 3, "is_polar": false, "nearest_neighbours_Å": {"Zn–Zn": 2.73, "Zn–Al": 2.77}, "neighbours": {"Zn": "5 Zn (1 at 2.73 and 4 at 2.77 Å) and 7 Al (2 at 2.77 and 5 at 2.81 Å) [cuboctahedron]", "Al1": "4 Zn at 2.81 Å and 8 Al at 2.81 Å [cuboctahedron]", "Al2": "6 Zn (2 at 2.77 and 4 at 2.81 Å) and 6 Al (2 at 2.77 and 4 at 2.81 Å) [cuboctahedron]"}, "lowest_mixture_of_other_formulas": [{"formula": "Al", "share_of_atoms": 0.556}, {"formula": "Zn", "share_of_atoms": 0.444}], "energy_above_that_mixture_meV_per_atom": 39}, "structure": {"cell": {"a": 8.348, "c": 3.974}, "sites": [["Zn", "8i", 0.3365, 0, 0], ["Al", "2a", 0, 0, 0], ["Al", "8h", 0.3318, 0.3318, 0]], "relaxed_in": "r²SCAN", "before_relaxation": {"source": "a calculated one from the Alexandria database", "space_group": "I4/mmm", "cell": {"a": 8.386, "c": 4.095}, "sites": [["Zn", "8i", 0.3356, 0, 0], ["Al", "2a", 0, 0, 0], ["Al", "8h", 0.3319, 0.3319, 0]]}}, "notes_on_the_results": {"notes": ["The relaxed crystal is itself among the listed phases, one from Alexandria.", "No lower state came from starting with parallel spins."]}, "run_times": {"relaxation_and_ground_state": ["The learned potential PET-MAD, first guess at the structure, which DFT may not use (9 atoms): 13 s on 4 vCPUs (AMD EPYC).", "r²SCAN single point, 5 runs (9 atoms): from 7 s (81 k-points, spin-polarised) to 11 s (320 k-points, spin-polarised, light settings) on 4 vCPUs (AMD EPYC), summing to 42 s.", "r²SCAN relaxation (9 atoms, 320 k-points, 5 steps): 14 s on 4 vCPUs (AMD EPYC).", "r²SCAN relaxation (9 atoms, 648 k-points, 5 steps): 8 s on 16 vCPUs (AMD EPYC).", "r²SCAN single point with band energies (9 atoms, 320 k-points, bands at 159 k-points): 7 s on 16 vCPUs (AMD EPYC).", "Together these used 8.6 vCPU-minutes."]}}